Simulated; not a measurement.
{"molecule": "CoCl2(SMe2)", "what": "How dichloro(dimethyl sulfide)cobalt ionises, takes up an electron and breaks into ions, in the gas", "formula": "C2H6Cl2CoS", "ligands": {"SMe2": "dimethyl sulfide"}, "about": "Each species is calculated as one molecule in vacuum, in its lowest form found. Molecules are chosen to fill series, and some have never been made.", "series": ["The ions of MCl2(SMe2), in the gas", "The ions of CoCl2L (L neutral), in the gas", "Ions by the loss of Cl from MCl2(SMe2), in the gas", "Ions by the loss of Cl from CoCl2L (L neutral), in the gas", "Ions by the loss of SMe2 from MCl2(SMe2), in the gas", "Ions by the loss of L from CoCl2L (L neutral), in the gas"], "method": {"program": "PySCF 2.15.1, with density fitting. Our own code converges most of its orbitals, by direct minimisation, moves the atoms, and does some of its sums in a faster order.", "structures": "Relaxed in ωB97X-D3(BJ) and def2-TZVP (def2-SVP on C and H past 12 atoms), with core potentials beyond Kr, and with diffuse s and p functions for an anion. Differences of its forces gave the harmonic vibrations. Hirshfeld's charges and spins rest on spherical, spin-restricted Hartree–Fock atoms in their ground configurations, with fractional fillings.", "search": "A neutral's shapes, conformers and spins were searched with the learned potential OrbMol-v2, and then with DFT. Each ion was relaxed in its likely spins, first in def2-SVP, from the neutral's structure, from forms that the potential proposed and, with up to 8 atoms, from stretched and bent ones. It's the lowest form that any start reached, even if its bonds changed. Other isomers weren't searched for, and may lie lower. A second search for CoCl2(SMe2)⁻ started with a neutral ligand pulled off. For CoCl2(SMe2)⁺, a low form with other bonds that the search had passed over was then tried in ωB97M-V. DFT then also relaxed CoCl2(SMe2)⁻ and CoCl(SMe2)⁻ from the potential's forms with an S–C bond of the dimethyl sulfide broken. No neutral had such a start, so an affinity to one of those forms includes the energy of its change of bonds. Whatever its spin, such a further form is given only if, with the shared terms, it's over 0.05 eV below the first in ωB97M-V, and below it in another functional too.", "energies": "Differences of single points on those structures, with all electrons and scalar relativity (X2C), in x2c-TZVPPall with diffuse s, p and d functions (on H, x2c-TZVPall with a diffuse s). Each electronic state is the lowest found in ωB97X-D3(BJ), and the other methods start from it. Open shells are unrestricted, and so is a singlet where that was found to lower it. The main method is ωB97M-V, whose VV10 term is added after convergence, and B2GP-PLYP is a double hybrid. Each species has the spin that is lowest in ωB97M-V, unless all three other functionals put another lower. PBE0, and r²SCAN more so, tend to spread a hole or an extra electron too widely, which makes such ions too stable. An anion counts only if it holds its electron, in ωB97M-V and at its own structure, since the energy of one that doesn't depends on the basis.", "CCSD(T)": "On BHandHLYP's determinant of the same state, in x2c-QZVPPall with diffuse s to f functions (on H, x2c-TZVPPall with diffuse s and p). The empty orbitals are cut to the natural ones with fillings over about 10⁻⁴, and MP2 adds the rest. The valence is correlated, with the outer core of groups 1 to 12 and the filled d shell of groups 13 and 14. It isn't extrapolated to a complete basis.", "shared_terms": "Every method's value includes the same spin–orbit shift, from two-component X2C with Boettger's screening, in a split-valence basis, with 30% exact and 70% non-collinear Slater exchange, whose spin part is scaled where a transition metal's spin would otherwise change. In tests that scaling itself lowered a state by up to 0.14 eV (2% of an ionisation energy), and which states had it isn't recorded. The shift can also miss much of a degenerate level's lowering, which matters most in small radicals of heavy metals. Adiabatic values and thresholds are for 0 K, with the same unscaled zero-point energies. Vertical ones have none. An affinity is positive where the anion lies below the neutral.", "neutrals_whose_search_was_refined_in_PBE0-D3(BJ)_in_dft": ["CoCl2(SMe2)", "CoCl2", "Me2S"]}, "checks_against_measurements": ["On 24 measured vertical ionisation energies of transition metals' compounds (d⁰ and d¹⁰ halides and oxides, metallocenes and two carbonyls), ωB97M-V is off by a mean of 0.22 eV (2.3%), which passes the limit of 5% that was set beforehand, as do its trends. It had no case like this one, so this counts as unchecked.", "On 23 measured adiabatic ionisation energies of transition metals' compounds (small oxides, carbonyls, Cp compounds and three monofluorides), ωB97M-V is off by a mean of 0.22 eV (2.9%), which passes the limit of 5% that was set beforehand, as do its trends. It had no case like this one, so this counts as unchecked.", "On 36 measured adiabatic electron affinities of transition metals' compounds (mostly oxides and carbonyls, with only two halides), ωB97M-V is off by a mean of 0.20 eV (9.8%), which passes the limit of 12% that was set beforehand, as do its trends. It had no case like this one, so this counts as unchecked.", "On 14 measured vertical detachment energies (two thirds of them of metal halides' closed-shell anions), ωB97M-V is off by a mean of 0.13 eV (2.7%), but that is too few to judge. It gave no value for 1 more. Its mean signed error is -2.0%, and its largest is 0.22 eV. Its differences between related molecules are 17% off, and 5 of the 5 that are clearly not zero have the right sign. The other methods' mean errors are PBE0-D3(BJ) 11.1% on 14, r²SCAN-D4 15.0% on 14, B2GP-PLYP-D3(BJ) 5.4% on 14, CCSD(T) 1.2% on 14.", "On 16 measured thresholds of dissociative ionisation (of halomethanes, three hydrides and three carbonyls), ωB97M-V is off by a mean of 0.25 eV (2.1%), which passes the limit of 3% that was set beforehand, as do its trends. It had no case like this one, so this counts as unchecked.", "Vertical affinities and the other thresholds have no check of their own."], "check_of_the_search": "120 of these molecules, of up to 25 atoms, were drawn at random and calculated again from other starts, with twice the search. Of 63 main-group ones, 59 kept their ionisation energies and adiabatic affinity within 0.05 eV (about 0.5% of an ionisation energy), and in 1 a value changed by over 0.2 eV or only one search found the ion. Of 57 with a transition metal, 54 kept their ionisation energies and adiabatic affinity within 0.05 eV (about 0.5% of an ionisation energy), and in none a value changed by over 0.2 eV or only one search found the ion.", "check_in_a_second_code": "Psi4 1.11 repeated ωB97M-V's single points for 56 small molecules drawn at random, from its own first guess and with no search for the electronic state. Of 99 adiabatic ionisation energies and affinities, 88 agree within 0.02 eV (about 0.2% of an ionisation energy, or 1% of an affinity), and 9 differ by over 0.1 eV. In 8 of those Psi4's total energies are the higher, as they would be if it stopped in a higher state. The median difference is 0.3 meV. ", "doubts": ["Some of these results are doubtful; see the notes after them."], "ionisation": {"vertical_ionisation_energy": {"eV": {"ωB97M-V": 9.34, "PBE0-D3(BJ)": 8.97, "r²SCAN-D4": 8.48, "B2GP-PLYP-D3(BJ)": 9.27, "CCSD(T)": 9.24}, "agreement": "They agree on its sign, and span 0.86 eV (9% of ωB97M-V's).", "of_which_eV": {"spin–orbit": 0.0}}, "adiabatic_ionisation_energy": {"eV": {"ωB97M-V": 9.1, "PBE0-D3(BJ)": 8.75, "r²SCAN-D4": 8.26, "B2GP-PLYP-D3(BJ)": 8.95, "CCSD(T)": 8.91}, "agreement": "They agree on its sign, and span 0.84 eV (9% of ωB97M-V's).", "of_which_eV": {"zero-point": 0.01, "spin–orbit": 0.0}}, "the_ion's_relaxation_from_the_neutral's_structure_in_ωB97M-V_eV": -0.25, "the_orbital_that_is_emptied_in_ωB97M-V": {"percent_on": {"Co 3d": 87, "Cl 3p": 11}, "rms_radius_Å": 1.1, "without_that_electron_it_is_a": "quintet"}}, "attachment": {"vertical_electron_affinity": {"eV": {"ωB97M-V": 1.64, "PBE0-D3(BJ)": 1.53, "r²SCAN-D4": 1.73, "B2GP-PLYP-D3(BJ)": 1.93, "CCSD(T)": 1.67}, "agreement": "They agree on its sign, and span 0.40 eV (24% of ωB97M-V's).", "of_which_eV": {"spin–orbit": 0.0}}, "adiabatic_electron_affinity": {"the_ion_is": "loosely held pieces", "eV": {"ωB97M-V": 1.84, "PBE0-D3(BJ)": 1.66, "r²SCAN-D4": 1.74, "B2GP-PLYP-D3(BJ)": 2.01, "CCSD(T)": 1.79}, "agreement": "They agree on its sign, and span 0.35 eV (19% of ωB97M-V's).", "of_which_eV": {"zero-point": 0.03, "spin–orbit": 0.0}}, "anion's_vertical_detachment_energy": {"the_ion_is": "loosely held pieces", "eV": {"ωB97M-V": 2.95, "PBE0-D3(BJ)": 2.79, "r²SCAN-D4": 2.89, "B2GP-PLYP-D3(BJ)": 3.11, "CCSD(T)": 2.9}, "agreement": "They agree on its sign, and span 0.32 eV (11% of ωB97M-V's).", "of_which_eV": {"spin–orbit": 0.0}}, "the_ion's_relaxation_from_the_neutral's_structure_in_ωB97M-V_eV": -0.17, "the_extra_electron's_orbital_in_the_relaxed_anion_in_ωB97M-V": {"percent_on": {"Co 3d": 68, "Co 4s": 28}, "rms_radius_Å": 1.2, "without_that_electron_it_is_a": "quartet"}, "notes": ["CoCl2(SMe2)⁻ has 1 stretched or broken Co–S bond (4.49 Å). Without the long bond, its pieces are CoCl2 (Hirshfeld charge -0.90) and C2H6S (Hirshfeld charge -0.10).", "A spectrum is unlikely to show the adiabatic value, since that form is so unlike the neutral, and a barrier may lie between them."]}, "breaking": {"a_threshold_is": "The least energy that an electron has to bring, for two parts at rest in their lowest forms. An ion can appear later than that, since no barrier or rate of breaking is calculated, and attachment happens only at the molecule's resonances, which aren't calculated either. A negative threshold means that the step gives out energy. To break a bond into neutrals or an ion pair, an electron usually has to excite the molecule first, which can take several eV more than the energy given. Only the breaks that are listed were calculated, and another, such as one within a ligand or the loss of H2 or HX, may need less.", "breaks": [{"parts": [{"species": "CoCl(SMe2)", "name": "chloro(dimethyl sulfide)cobalt", "spins": {"CoCl(SMe2)": "triplet", "CoCl(SMe2)⁺": "quartet", "CoCl(SMe2)⁻": "quartet"}, "in_ωB97M-V_eV": {"adiabatic ionisation energy": 7.32, "adiabatic electron affinity, to CoCl(SMe2)⁻ (rearranged)": 2.27}, "notes": ["CoCl(SMe2)⁻ has 1 stretched or broken C–S bond (3.66 Å) and 1 new Co–C contact at a bonding distance (2.02 Å).", "In the search's def2-SVP, the lowest form with the neutral's bonds is a doublet 2.7 eV above the lowest of all, and may not be a minimum."]}, {"species": "Cl", "name": "chlorine atom", "spins": {"Cl": "doublet", "Cl⁺": "triplet", "Cl⁻": "singlet"}, "in_ωB97M-V_eV": {"adiabatic ionisation energy": 12.99, "adiabatic electron affinity": 3.59}}], "thresholds": [{"bond dissociation energy at 0 K": "CoCl2(SMe2) → CoCl(SMe2) + Cl", "eV": {"ωB97M-V": 3.62, "PBE0-D3(BJ)": 3.7, "r²SCAN-D4": 3.63, "B2GP-PLYP-D3(BJ)": 3.27, "CCSD(T)": 3.63}, "agreement": "They agree on its sign, and span 0.43 eV (12% of ωB97M-V's).", "of_which_eV": {"zero-point": -0.04, "spin–orbit": -0.04}}, {"dissociative ionisation": "e⁻ + CoCl2(SMe2) → CoCl(SMe2)⁺ + Cl + 2 e⁻", "eV": {"ωB97M-V": 10.94, "PBE0-D3(BJ)": 10.83, "r²SCAN-D4": 10.96, "B2GP-PLYP-D3(BJ)": 10.83, "CCSD(T)": 10.96}, "agreement": "They agree on its sign, and span 0.13 eV (1% of ωB97M-V's).", "of_which_eV": {"zero-point": -0.03, "spin–orbit": -0.04}, "dissociation_energy_of_CoCl2(SMe2)⁺_into_these_in_ωB97M-V_eV": 1.84}, {"dissociative ionisation": "e⁻ + CoCl2(SMe2) → CoCl(SMe2) + Cl⁺ + 2 e⁻", "eV": {"ωB97M-V": 16.61, "PBE0-D3(BJ)": 16.67, "r²SCAN-D4": 16.66, "B2GP-PLYP-D3(BJ)": 16.16, "CCSD(T)": 16.53}, "agreement": "They agree on its sign, and span 0.51 eV (3% of ωB97M-V's).", "of_which_eV": {"zero-point": -0.04, "spin–orbit": -0.02}, "dissociation_energy_of_CoCl2(SMe2)⁺_into_these_in_ωB97M-V_eV": 7.51}, {"dissociative attachment": "e⁻ + CoCl2(SMe2) → CoCl(SMe2)⁻ (rearranged) + Cl", "eV": {"ωB97M-V": 1.36, "PBE0-D3(BJ)": 1.44, "r²SCAN-D4": 1.36, "B2GP-PLYP-D3(BJ)": 1.35, "CCSD(T)": 1.26}, "agreement": "They agree on its sign, and span 0.18 eV (13% of ωB97M-V's).", "of_which_eV": {"zero-point": -0.18, "spin–orbit": -0.04}, "dissociation_energy_of_CoCl2(SMe2)⁻_into_these_in_ωB97M-V_eV": 3.2}, {"dissociative attachment": "e⁻ + CoCl2(SMe2) → CoCl(SMe2) + Cl⁻", "eV": {"ωB97M-V": 0.04, "PBE0-D3(BJ)": 0.18, "r²SCAN-D4": 0.06, "B2GP-PLYP-D3(BJ)": -0.24, "CCSD(T)": 0.1}, "agreement": "They disagree on its sign, and span 0.42 eV.", "of_which_eV": {"zero-point": -0.04, "spin–orbit": 0.0}, "dissociation_energy_of_CoCl2(SMe2)⁻_into_these_in_ωB97M-V_eV": 1.88}, {"ion pair": "e⁻ + CoCl2(SMe2) → CoCl(SMe2)⁺ + Cl⁻ + e⁻", "eV": {"ωB97M-V": 7.36, "PBE0-D3(BJ)": 7.31, "r²SCAN-D4": 7.39, "B2GP-PLYP-D3(BJ)": 7.32, "CCSD(T)": 7.43}, "agreement": "They agree on its sign, and span 0.12 eV (2% of ωB97M-V's).", "of_which_eV": {"zero-point": -0.03, "spin–orbit": 0.0}}]}, {"parts": [{"species": "CoCl2", "name": "cobalt dichloride", "spins": {"CoCl2": "quartet", "CoCl2⁺": "quintet", "CoCl2⁻": "triplet"}, "in_ωB97M-V_eV": {"adiabatic ionisation energy": 10.82, "adiabatic electron affinity": 2.53}}, {"species": "Me2S", "name": "dimethyl sulfide", "spins": {"Me2S": "singlet", "Me2S⁺": "doublet"}, "in_ωB97M-V_eV": {"adiabatic ionisation energy": 8.57}, "notes": ["No form of Me2S⁻ was found that holds its electron and lies less than 1 eV above Me2S, in ωB97X-D3(BJ) and without zero-point energy."]}], "thresholds": [{"bond dissociation energy at 0 K": "CoCl2(SMe2) → CoCl2 + Me2S", "eV": {"ωB97M-V": 0.97, "PBE0-D3(BJ)": 1.06, "r²SCAN-D4": 1.08, "B2GP-PLYP-D3(BJ)": 1.02, "CCSD(T)": 1.0}, "agreement": "They agree on its sign, and span 0.11 eV (11% of ωB97M-V's).", "of_which_eV": {"zero-point": -0.05, "spin–orbit": 0.0}}, {"dissociative ionisation": "e⁻ + CoCl2(SMe2) → CoCl2⁺ + Me2S + 2 e⁻", "eV": {"ωB97M-V": 11.79, "PBE0-D3(BJ)": 11.45, "r²SCAN-D4": 11.05, "B2GP-PLYP-D3(BJ)": 11.64, "CCSD(T)": 11.62}, "agreement": "They agree on its sign, and span 0.74 eV (6% of ωB97M-V's).", "of_which_eV": {"zero-point": -0.05, "spin–orbit": 0.01}, "dissociation_energy_of_CoCl2(SMe2)⁺_into_these_in_ωB97M-V_eV": 2.69}, {"dissociative ionisation": "e⁻ + CoCl2(SMe2) → CoCl2 + Me2S⁺ + 2 e⁻", "eV": {"ωB97M-V": 9.54, "PBE0-D3(BJ)": 9.5, "r²SCAN-D4": 9.46, "B2GP-PLYP-D3(BJ)": 9.54, "CCSD(T)": 9.65}, "agreement": "They agree on its sign, and span 0.19 eV (2% of ωB97M-V's).", "of_which_eV": {"zero-point": -0.09, "spin–orbit": 0.0}, "dissociation_energy_of_CoCl2(SMe2)⁺_into_these_in_ωB97M-V_eV": 0.43}, {"dissociative attachment": "e⁻ + CoCl2(SMe2) → CoCl2⁻ + Me2S", "eV": {"ωB97M-V": -1.56, "PBE0-D3(BJ)": -1.36, "r²SCAN-D4": -1.44, "B2GP-PLYP-D3(BJ)": -1.68, "CCSD(T)": -1.48}, "agreement": "They agree on its sign, and span 0.32 eV (21% of ωB97M-V's).", "of_which_eV": {"zero-point": -0.06, "spin–orbit": 0.0}, "dissociation_energy_of_CoCl2(SMe2)⁻_into_these_in_ωB97M-V_eV": 0.28}, {"ion pair": "e⁻ + CoCl2(SMe2) → CoCl2⁻ + Me2S⁺ + e⁻", "eV": {"ωB97M-V": 7.01, "PBE0-D3(BJ)": 7.07, "r²SCAN-D4": 6.94, "B2GP-PLYP-D3(BJ)": 6.84, "CCSD(T)": 7.17}, "agreement": "They agree on its sign, and span 0.33 eV (5% of ωB97M-V's).", "of_which_eV": {"zero-point": -0.1, "spin–orbit": 0.0}}]}], "notes": ["In ωB97M-V the lowest dissociative ionisation here is e⁻ + CoCl2(SMe2) → CoCl2 + Me2S⁺ + 2 e⁻, at 9.54 eV. It's the lowest in the other methods too.", "In ωB97M-V the lowest dissociative attachment here is e⁻ + CoCl2(SMe2) → CoCl2⁻ + Me2S, at -1.56 eV. It's the lowest in the other methods too."]}, "structures": [{"species": "CoCl2(SMe2)", "spin": "quartet", "⟨S²⟩_in_ωB97M-V": 3.76, "spins_relaxed": ["doublet", "quartet"], "in_ωB97X-D3(BJ)": {"parts": [{"part": "Co", "count": 1, "Hirshfeld_charge_e": 0.32, "Hirshfeld_spin": 2.66}, {"part": "Cl", "count": 2, "distances_Å": {"Co–Cl": 2.161}, "Hirshfeld_charge_e": -0.31, "Hirshfeld_spin": 0.12}, {"part": "SMe2", "count": 1, "distances_Å": {"Co–S": 2.374}, "Hirshfeld_charge_e": 0.29, "Hirshfeld_spin": 0.1}], "angles_degrees": {"Cl–Co–Cl": [152], "Cl–Co–S": [102, 106]}, "zero_point_energy_eV": 2.194, "atoms_Å": "Co 0.000 0.000 0.000; Cl -0.147 0.151 2.151; Cl -0.771 -0.612 -1.918; C 2.686 -0.190 -1.939; S 2.268 0.593 -0.375; C 3.119 -0.475 0.796; H 2.384 -1.236 -1.935; H 2.128 0.333 -2.714; H 3.757 -0.092 -2.116; H 2.825 -1.514 0.652; H 2.819 -0.150 1.791; H 4.196 -0.362 0.670"}}, {"species": "CoCl2(SMe2)⁺", "spin": "quintet", "⟨S²⟩_in_ωB97M-V": 6.02, "spins_relaxed": ["singlet", "triplet", "quintet"], "electronic_energies_of_other_low_spins_over_this_one_eV": {"triplet": {"ωB97M-V": 0.14, "PBE0-D3(BJ)": 0.22, "r²SCAN-D4": 0.24, "B2GP-PLYP-D3(BJ)": 0.39, "note": "This is a mixture of spins (⟨S²⟩ is 2.27 in ωB97M-V), so the pure triplet's gap may differ much."}}, "starts_relaxed": {"by the learned potential": 66, "by DFT": 7}, "in_ωB97X-D3(BJ)": {"parts": [{"part": "Co", "count": 1, "Hirshfeld_charge_e": 0.48, "Hirshfeld_spin": 2.89}, {"part": "Cl", "count": 2, "distances_Å": {"Co–Cl": 2.048}, "Hirshfeld_charge_e": -0.02, "Hirshfeld_spin": 0.43}, {"part": "SMe2", "count": 1, "distances_Å": {"Co–S": 2.338}, "Hirshfeld_charge_e": 0.55, "Hirshfeld_spin": 0.25}], "angles_degrees": {"Cl–Co–Cl": [137], "Cl–Co–S": [110]}, "zero_point_energy_eV": 2.204, "atoms_Å": "Co 0.000 0.000 0.000; Cl -0.193 -0.527 -1.969; Cl -1.077 -0.237 1.726; C 3.140 -0.699 -0.670; S 2.257 0.338 0.508; C 2.502 -0.538 2.062; H 2.768 -1.722 -0.640; H 2.993 -0.266 -1.658; H 4.197 -0.664 -0.405; H 2.155 -1.567 1.985; H 1.946 -0.002 2.829; H 3.569 -0.505 2.287"}}, {"species": "CoCl2(SMe2)⁻", "spin": "triplet", "⟨S²⟩_in_ωB97M-V": 2.03, "spins_relaxed": ["singlet", "triplet", "quintet"], "starts_relaxed": {"by the learned potential": 48, "by DFT": 12}, "in_ωB97X-D3(BJ)": {"parts": [{"part": "Co", "count": 1, "Hirshfeld_charge_e": -0.05, "Hirshfeld_spin": 1.93}, {"part": "Cl", "count": 2, "distances_Å": {"Co–Cl": 2.178}, "Hirshfeld_charge_e": -0.42, "Hirshfeld_spin": 0.04}, {"part": "SMe2", "count": 1, "distances_Å": {"Co–S": 4.495}, "Hirshfeld_charge_e": -0.1, "Hirshfeld_spin": -0.01}], "angles_degrees": {"Cl–Co–Cl": [174], "Cl–Co–S": [86, 88]}, "zero_point_energy_eV": 2.159, "atoms_Å": "Co 0.000 0.000 0.000; Cl 1.012 -0.492 1.865; Cl -0.817 0.520 -1.951; C 3.048 1.622 -0.986; S 4.056 0.433 -1.889; C 2.958 -0.991 -1.784; H 2.868 1.277 0.033; H 3.598 2.565 -0.963; H 2.090 1.770 -1.488; H 2.788 -1.268 -0.742; H 3.443 -1.816 -2.308; H 2.000 -0.768 -2.256"}}], "notes_on_the_results": {"doubts": ["The triplet of CoCl2(SMe2)⁺ lies too close to its quintet to be sure of its spin.", "In r²SCAN-D4 the first search's form of CoCl2(SMe2)⁻ is lower than the one given, by up to 0.09 eV.", "In the reference determinant of B2GP-PLYP-D3(BJ), CoCl2⁻ is a mixture of spins (⟨S²⟩ is 2.17, against 2.00 for a pure triplet), which makes B2GP-PLYP-D3(BJ) less sure.", "In r²SCAN-D4, CoCl2(SMe2) at the anion's structure slid away from the electronic state that it started in."]}, "run_times": ["ωB97X-D3(BJ) relaxations of a neutral species, with its vibrations, and its single points in four functionals and with spin–orbit coupling, and its ions at that structure, its Hartree–Fock orbitals and its dipole in small fields, in PySCF (12 atoms): 2,289 s on 8 vCPUs (Intel Xeon).", "CCSD(T) in a quadruple-zeta basis, in PySCF, 6 runs (12 atoms): 4,600 to 7,118 s each on 32 vCPUs (AMD EPYC, Intel Xeon).", "search over the ions' shapes, conformers and spins, with the learned potential OrbMol-v2, 4 runs (3 to 12 atoms): 22 to 103 s each on 4 vCPUs (AMD EPYC).", "ωB97X-D3(BJ) relaxations of a cation, with its vibrations, and its single points in four functionals and with spin–orbit coupling, in PySCF (12 atoms): 2,488 s on 8 vCPUs (Intel Xeon).", "ωB97X-D3(BJ) relaxations of an anion, with its vibrations, and its single points in four functionals and with spin–orbit coupling, in PySCF (12 atoms): 3,756 s on 8 vCPUs (AMD EPYC).", "ωB97X-D3(BJ) relaxations of an anion, with its vibrations, and its single points in four functionals and with spin–orbit coupling, in PySCF (12 atoms): 1,908 s on 16 vCPUs (Intel Xeon).", "ωB97X-D3(BJ) relaxations of a cation, with a single point in ωB97M-V, in PySCF (12 atoms): 735 s on 4 vCPUs (Intel Xeon).", "ωB97X-D3(BJ) relaxations of an anion, with a single point in ωB97M-V, in PySCF (12 atoms): 737 s on 4 vCPUs (Intel Xeon).", "search over shapes, conformers and spins, with the learned potential OrbMol-v2 (11 atoms): 25 s on 4 vCPUs (AMD EPYC).", "ωB97X-D3(BJ) relaxations of a neutral species, with its vibrations, and its single points in four functionals and with spin–orbit coupling, and its ions at that structure, its Hartree–Fock orbitals and its dipole in small fields, in PySCF, 4 runs (1 to 11 atoms): 20 to 3,667 s each on 4 vCPUs (AMD EPYC, Intel Xeon).", "CCSD(T) in a quadruple-zeta basis, in PySCF, 7 runs (11 atoms): 1,973 to 5,867 s each on 16 vCPUs (AMD EPYC, Intel Xeon).", "ωB97X-D3(BJ) relaxations of a cation, with its vibrations, and its single points in four functionals and with spin–orbit coupling, in PySCF, 4 runs (1 to 11 atoms): 14 to 2,298 s each on 4 vCPUs (AMD EPYC).", "ωB97X-D3(BJ) relaxations of an anion, with its vibrations, and its single points in four functionals and with spin–orbit coupling, in PySCF, 4 runs (1 to 11 atoms): 13 to 4,379 s each on 4 vCPUs (AMD EPYC, Intel Xeon).", "CCSD(T) in a quadruple-zeta basis, in PySCF, 5 runs (1 to 9 atoms): 6 to 142 s each on 4 vCPUs (AMD EPYC).", "CCSD(T) in a quadruple-zeta basis, in PySCF, 6 runs (3 atoms): 234 to 584 s each on 8 vCPUs (AMD EPYC, Intel Xeon).", "ωB97X-D3(BJ) relaxations of an anion, in PySCF (9 atoms): 109 s on 4 vCPUs (AMD EPYC)."]}